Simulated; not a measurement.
{"formula": "V2Te2O9", "space_group": "P2_1/c", "property": "point defect", "of": {"defect": "Mo on V's site", "site": ["V", "4e", -0.0012, 0.249, 0.0397]}, "method": {"name": "r²SCAN supercell at one k-point, searched from several starting structures in PBEsol, relaxed in VASP, given its energies by single points in our DFT code, corrected for its size, and set against HSE06's band edges", "program": "VASP 6.6.1 for the supercells' structures, with our DFT code for their energies, our DFT code for the band edges and the permittivity, and pydefect 0.10.1 for the correction", "known_error": "Twenty donors' levels were 0.15 eV from measured ones on average, but the seven deeper than 0.1 eV were 0.4 off and the worst 1.4; formation energies were 0.5 eV off for Schottky and Frenkel pairs, nearly all in halides, and a like calculation of neutral oxygen vacancies was 0.8 eV off. All those tests but the oxygen vacancies' had VASP's energies for the supercells, and not our DFT code's. The cells weren't relaxed again in our DFT code, which would usually change the energies only slightly. A capture's relaxation and emission peak are more sensitive to that."}, "notes": ["Charges from +1 to −1 were calculated, in a supercell of 104 atoms whose images lie 12.0 Å apart. There, at one mean-value k-point, away from Γ, VASP relaxed eleven defect structures with PBEsol, and then, with r²SCAN, the best at each charge that the defect held. A relaxation stops, often at its first step in the second functional, once it is predicted to gain under 4 meV more in the first or 8 meV in the second, and that gain is counted. One that runs out of steps may have up to 50 meV left. The size correction (after Kumagai and Oba) uses a static permittivity of 14 to 22 by axis. Of two sites it is on the one that is lowest at a charge of +1, by 0.47 eV in PBEsol. Its other charges were started only there, and on another site its levels may differ.", "Only the nearest neighbours are listed, so longer bonds may be left out. In such a compound of V, HSE06's gap may be too wide as well as too narrow, and the levels' depths err with it. The edges' error also passes into the formation energies of charged states, and of those with a shallow or localised carrier.", "The remaining notes are on the crystal's structure and ground state.", "In our tests on thirteen oxides of pentavalent V, the gap in r²SCAN was from 13% narrower than the measured one to 30% wider, and more often wider."], "caution": "Some of these results are doubtful; see the notes after them.", "structure": {"cell": {"a": 7.23, "b": 9.583, "c": 10.112, "beta": 93.96}, "sites": [["V", "4e", -0.0012, 0.249, 0.0397], ["V", "4e", 0.2915, 0.537, 0.2645], ["Te", "4e", 0.1377, 0.0205, 0.2881], ["Te", "4e", 0.4565, 0.2207, 0.5623], ["O", "4e", 0.0727, 0.6378, 0.57], ["O", "4e", 0.0611, 0.6394, 0.3058], ["O", "4e", 0.0951, 0.0601, 0.6739], ["O", "4e", 0.1695, 0.1512, 0.4292], ["O", "4e", 0.1906, 0.6417, 0.9498], ["O", "4e", 0.2435, 0.1963, 0.125], ["O", "4e", 0.3472, 0.0422, 0.8983], ["O", "4e", 0.4081, 0.7024, 0.2802], ["O", "4e", 0.4452, 0.0418, 0.6433]], "relaxed_in": "r²SCAN", "starting_structure": "a measured one from the Crystallography Open Database"}, "values": {"host_band_gap_eV": 3.23, "stable_charges": [1, 0], "further_charges_may_be_stable": true, "transition_levels": [{"charges": "+1/0", "above_valence_band_eV": 2.4, "below_conduction_band_eV": 0.83, "kind": "electron localised at the defect"}], "formation_energy_with_fermi_level_at_valence_band_top_eV": {"+1": -2.21, "0": 0.2}, "formation_energy_with_fermi_level_in_mid_gap_eV": -0.59, "growth_for_these_energies": {"favours_the_defect": "most", "chemical_potentials_from_elements_at_0_K_eV": {"Mo": -4.32, "V": -5.34}, "in_equilibrium_with": ["solid V₂O₅ from our own calculations", "solid MoTe₂O₇ from the Materials Project", "solid VO(TeO₃) from the Materials Project"]}, "unpaired_electrons": {"+1": 0, "0": 1}, "capture_of_a_carrier": {"charge_before": 0, "captures": "hole", "zero_phonon_line_eV": 2.4, "relaxation_energy_eV": 0.74, "mean_phonon_energy_meV": 74, "huang_rhys_factor": 10.0, "classical_barrier_to_nonradiative_capture_eV": 0.94, "emission_peak_if_radiative_eV": 1.66, "emission_width_at_300_K_eV": 0.58}}, "ground_state": {"method": "r²SCAN", "program": "our DFT code", "energy_above_hull_meV_per_atom": 0, "magnetic_order": "none"}, "notes_on_the_results": {"notes": ["Aligned by the mean electrostatic potential, HSE06's valence-band top lies 0.51 eV below r²SCAN's, and its conduction-band bottom 0.56 eV above r²SCAN's, whose gap is 2.16 eV with the supercell's settings. These values leave out spin–orbit coupling, which hardly changes the ground state's gap. Unless it is said below, a deep level stays put while those edges move, so its depth changes by that edge's shift.", "The formation energies and levels are from single points in our DFT code with r²SCAN, at the same k-point, on the structures that VASP relaxed: the perfect cell's and the defect's at charges of +1 and 0, and also as the trapped electron distorts it. The elements' energies are our DFT code's too, as the chemical potentials are. The structures, the spins, the orbitals that decide which states count and the relaxation that follows a capture are VASP's. So are r²SCAN's own gap and band edges above, and the energy by which the perfect crystal traps a carrier, which therefore compares only roughly with the energies here. Any other structure's energy is VASP's, plus the two codes' difference at the nearest of those charges.", "At the level (+1/0) the electron is localised on a single V (one with 5 O neighbours). Its energy is taken from the orbital that it fills, in the distorted cell with that orbital empty, since r²SCAN would spread it out, and moves with the conduction-band bottom from r²SCAN to HSE06. It isn't known whether the defect can turn negative, since no starting structure put a second electron into the first one's distortion.", "At a charge of +1, it has 5 O at 1.69 to 2.01 Å, where V had 5 O at 1.60 to 1.98 Å. At a charge of 0 the defect has the localised electron. 82% of its orbital is on one V. The V's 5 bonds to O, of 1.60 to 2.01 Å, lengthen by between 0.01 and 0.12 Å.", "At a charge of 0 the defect can capture a hole from the valence-band top, which frees 2.40 eV. The atoms then move, by 2.3 amu^½ Å in mass-weighted distance, and give 0.74 eV to phonons, so the emission peaks at 1.66 eV. Of that relaxation, 0.25 eV is the correction for the cell's size, mostly for the ions' polarisation beyond it. The motion and its forces are only those within the cell. By the forces that set off that motion, the phonons' mean energy is 74 meV, and so the Huang–Rhys factor is 10.0. That makes the band 0.55 eV wide at half its height in the cold, and 0.58 eV at 300 K. The two states' parabolas cross 0.94 eV up, which is the classical barrier to capture without light. Any error in HSE06's gap passes into these energies. Stiff modes rule the phonons' mean energy, so the Huang–Rhys factor is a lower bound. This isn't the light of a transition within Mo's own d or f shells, which wasn't calculated. The hole is taken from its band's edge, though by this method it first traps itself in this crystal, by 0.37 eV, which would lower the zero-phonon line by as much. In our tests in GaN, this method's emission peaks were 0.15 to 0.9 eV too low.", "Where Mo has a partly filled d or f shell, its levels are less sure, since r²SCAN misplaces such a shell. At a charge of −1 the extra electrons spread widely from each of the search's usual starting structures that settled in PBEsol, whose conduction band lies too low. So four distorted starting structures were relaxed again at a k-point where that band lies 0.12 eV higher. None gave a settled structure with those electrons localised in the gap. A DX centre isn't ruled out.", "By this method an electron also traps itself in the perfect crystal, by 0.60 eV, so no more than the rest of its depth binds it to the defect.", "O₂ is taken as no richer than at 1000 K and 1 bar, and all else is at 0 K. With the Fermi level less than 2.21 eV above the valence-band top its energy is below zero, so it would form until it had pushed the Fermi level back."]}, "run_times": {"this_property": ["Our DFT code, r²SCAN single point (52 atoms, 16 k-points): 13 s on 16 vCPUs (AMD EPYC).", "Our DFT code, HSE06 single point with band energies (52 atoms, 16 k-points, bands at 3 k-points): 6.9 min on 32 vCPUs (AMD EPYC).", "Our DFT code, r²SCAN single point with band energies (52 atoms, 36 k-points, bands at 4 k-points): 22 s on 16 vCPUs (AMD EPYC).", "Our DFT code, r²SCAN DFPT Γ-point phonons, permittivity and Born charges with their ground state (52 atoms, 24 k-points, further k-points of its own for the field's response): 5.8 min on 16 vCPUs (AMD EPYC).", "pydefect, finite-size charge corrections, 20 runs: 2 to 4 s each on 4 vCPUs, summing to 50 s.", "Our DFT code, r²SCAN single point, 4 runs (104 atoms, 1 k-point): from 59 s to 3.5 min (spin-polarised) on 4 vCPUs (Intel Xeon), summing to 9.1 min.", "Our DFT code, r²SCAN single point with band energies (52 atoms, 36 k-points, bands at 12 k-points): 73 s on 4 vCPUs (Intel Xeon).", "Its runs, timed or not, include those on the perfect crystal, and any on an element, but not those behind its hull of competing phases."]}}